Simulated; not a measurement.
{"formula": "C12H10Cl2Cu2N2", "space_group": "P2_1/c", "property": "refractive index and optical absorption", "method": {"name": "r²SCAN+rVV10 by independent particles, moved to HSE06's gap, without excitons, local fields, phonons or spin–orbit coupling", "program": "dft", "known_error": "In our tests on 54 crystals with direct gaps over 1.2 eV, it missed the refractive index measured below the gap by 3% on average, while Abbe numbers were about a quarter too high, and absorption near the edge was often only half the measured."}, "notes": ["The onsets share the error of HSE06's gap. In our tests on 80 compounds of Cu or Ag, HSE06 missed the measured gap by 0.35 eV on average, and was usually too narrow.", "The remaining notes are on the crystal's structure and ground state.", "r²SCAN binds monovalent Cu in halides too weakly against divalent Cu and the metal, by 0.3 to 0.5 eV for each Cu atom in our tests against measurement. So it makes the real CuCl, CuBr and CuI unstable, and halides with less Cu too stable.", "r²SCAN+rVV10 puts Cu's and Ag's filled d levels too high, so such a compound's gap is typically 0.6 to 1.1 eV too narrow, and can close."], "caution": "Some of these results are doubtful; see the notes after them.", "structure": {"cell": {"a": 3.643, "b": 14.876, "c": 10.673, "beta": 93.97}, "sites": [["N", "4e", 0.1864, 0.1884, 0.4773], ["H", "4e", 0.0985, 0.7076, 0.1943], ["H", "4e", 0.1564, 0.6281, 0.6738], ["H", "4e", 0.2311, 0.0075, 0.1259], ["H", "4e", 0.42, 0.1508, 0.1902], ["H", "4e", 0.4623, 0.1839, 0.6523], ["Cu", "4e", 0.2415, 0.0601, 0.4479], ["C", "4e", 0.0152, 0.2418, 0.3892], ["C", "4e", 0.0182, 0.6665, 0.5983], ["C", "4e", 0.0935, 0.0296, 0.0378], ["C", "4e", 0.125, 0.1246, 0.0124], ["C", "4e", 0.3031, 0.1803, 0.1034], ["C", "4e", 0.3279, 0.2284, 0.583], ["Cl", "4e", 0.2951, 0.5013, 0.1628]], "relaxed_in": "r²SCAN+rVV10", "starting_structure": "a measured one from the Crystallography Open Database"}, "values": {"refractive_index_at_long_wavelengths": 2.12, "electronic_permittivity": 4.63, "refractive_index_at_589_nm": 2.45, "refractive_index_at_589_nm_by_polarisation": {"at 23° from a": 1.76, "at 27° from c": 2.05, "along b": 3.53}, "birefringence_at_long_wavelengths": 0.912, "birefringence_at_589_nm": 1.769, "abbe_number": null, "onset_of_direct_absorption_at_1_per_μm_eV": 1.87, "onset_above_band_gap_eV": 0.06, "onset_of_direct_absorption_at_10_per_μm_eV": 2.3, "direct_absorption_at_589_nm_per_μm": 7.5, "efficiency_of_an_ideal_solar_cell_0.5_μm_thick_by_direct_absorption_percent": 24.3}, "ground_state": {"method": "r²SCAN+rVV10", "program": "dft", "energy_above_hull_meV_per_atom": 240, "magnetic_order": "none"}, "notes_on_the_results": {"notes": ["Every transition is moved up by 1.01 eV, which makes the least direct gap 1.87 eV, as in HSE06. The band gap in HSE06 is 1.82 eV, and without phonons nothing is absorbed between the two.", "The transition across r²SCAN+rVV10's least direct gap, at Γ, is weak: its Kane energy 2|p|²/m is 0.18 eV, as a mean over polarisations. That is summed over the 2 transitions within about 0.03 eV of the lowest. The first transition at that point whose mean Kane energy is 1 eV or more lies 1.72 eV higher.", "Some polarisation reaches 1 per μm at 1.87 eV, and at 2.03 eV all of them do, a spread of 0.15 eV. The first polarisation lies along b and the last at 37° from c, 90° apart.", "Up to 9 eV, the mean ε₂, smoothed by 0.1 eV, has 6 peaks, of which the lowest in energy and the most prominent are 5.6 at 2.4 eV, 5.6 at 2.7 eV, 2.6 at 4.5 eV and 5.5 at 6.6 eV.", "Light of 589 nm lies above the direct gap, so the index there is the real part of a complex one, which we haven't tested and which can change fast with the wavelength. The mean index doesn't rise from 656 nm to 486, where it is 2.60 and 2.15, so it has no Abbe number.", "The mean indices, the absorption, its onsets and the efficiency are from n and k averaged over the three principal polarisations, whose permittivities are the eigenvalues of the complex tensor. The electronic permittivity is the mean of those eigenvalues in the static limit, and so needn't be the mean index squared. At 589 nm the three polarisations have indices of 1.76, 2.05 and 3.53, and coefficients 4πk/λ of 3.4, 2.0 and 17 per μm. The onsets that are given for single polarisations are for linear ones, which needn't be these. Where the polarisations differ much, a real film or powder can be far from their mean, depending on its grains' size and orientation.", "Sunlight (AM1.5G) offers 19.2 mA/cm² above the band gap of 1.82 eV, of which a film 500 nm thick on a mirror, with no reflection at its front, absorbs 17.4 by direct transitions. With only the radiative loss of a perfect absorber with that gap, a film's efficiency would be 24.3%. That is as uncertain as the absorption near the edge.", "The shift exceeds the gap that it corrects, so the strength of the absorption near the edge is uncertain. Local fields would lower the index and the absorption most for light polarised perpendicular to its layers. In our tests on four layered semiconductors, that index less the one within the layers was 0.2 to 0.6 too high, so a large birefringence may be half the real one, and a small one many times too small or of the wrong sign.", "The remaining notes are on the crystal's structure and ground state.", "Its volume ends 6% smaller than in the measured structure from which it began. The calculation leaves out thermal and zero-point expansion."]}, "run_times": {"this_property": ["HSE06 single point with band energies (56 atoms, 24 k-points, bands at 4 k-points): 56 s on 32 vCPUs (AMD EPYC).", "r²SCAN+rVV10 single point with independent-particle optics (56 atoms, 60 k-points, 30-point k-mesh for the optics, 258 bands, k·p interpolation between the k-points): 70 s on 16 vCPUs (AMD EPYC).", "r²SCAN+rVV10 single point with independent-particle optics (56 atoms, 60 k-points, 1 k-point for the optics, 68 empty bands): 45 s on 16 vCPUs (AMD EPYC).", "Together these used 61 vCPU-minutes."]}}